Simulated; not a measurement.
{"material": "Pbcn Mo₂C(101) on Fm-3m VN(100)", "family": "joints between two conductors", "design": {"substrate": "VN", "film": "Mo2C", "fit": 1}, "method": "One abrupt interface between two stoichiometric slabs in vacuum, at 0 K, with the film strained to the substrate. Indices are on the axes of each space group's standard setting. Each crystal was relaxed beforehand in r²SCAN+rVV10 in VASP. The learned potential PET-MAD ranked its faces and endings, and with D3 chose the arrangement, and but for magnetic metals and some other magnets set the film's thinning and inner displacements and each slab's far face, which DFT holds as they are. r²SCAN+rVV10 in our DFT code (PAW, 480 eV, dipole correction) relaxed up to 6 Å on each side of the interface, and the same atoms of each slab alone, for up to three pairs of endings. The values are those of the pair with the highest work of separation less the cost of its two cuts, which is the potential's less what the bare slabs gain in DFT.", "check_against_measurements": {"summary": "The works were compared with published values for 30 pairs. The 6 pairs of solid elements, whose values rest on estimated surface energies, were 0.27 J/m² off (root mean square), but the 24 of a metal on a carbide, nitride or boride, mostly measured as liquid drops and then raised by 28% (the median by which the solid metals' calculated surface energies exceed their liquids' measured surface tensions), were 1.3 J/m² too high on average, and their differences hardly beat predicting none (1.15 against 1.26 J/m²). The work functions of 41 faces, nearly all of elements, were 0.31 eV off, and 0.11 eV too low on average. Works between other compounds, and the distance, are unchecked. About a fifth of the library was added after this comparison: most of its magnets, ordered alloys and semimetals, every crystal of over 24 atoms, and those with Pr, Nd or a noble gas.", "properties": {"work of separation": {"bar": "missed, with an error in a change of 1.18 J/m², against a bar of 0.45 and 1.44 for predicting no change", "least_change_taken_as_resolved": "1.45 J/m²"}, "contact potential": {"bar": "missed, with an error in a change of 0.41 eV, against a bar of 0.30 and 0.82 for predicting no change", "least_change_taken_as_resolved": "0.45 eV"}}}, "warnings": ["VN is taken to have no magnetic order, and so has no spin here, whether or not r²SCAN would give it a moment.", "Nothing tests how far the two crystals would react in time, or whether this interface could be grown. Other faces, endings or oxygen contents can give very different values."], "substrate": {"formula": "VN", "space_group": "Fm-3m", "lattice_lengths_A": [4.099, 4.099, 4.099], "face": "(100)", "cells_in_the_ending": 1, "outer_planes_before_relaxing": "VN, VN at 2.0 Å", "on_the_relaxed_bare_face": "each element's outermost atom lies at a depth of 0.0 Å for N and 0.3 Å for V", "bare_work_function_eV": 3.76}, "film": {"formula": "Mo2C", "space_group": "Pbcn", "lattice_lengths_A": [4.721, 6.046, 5.207], "face": "(101)", "cells_in_the_ending": 1, "outer_planes_before_relaxing": "Mo₂C₂, Mo₂ at 0.6 Å, Mo₂C₂ at 1.9 Å, Mo₂ at 2.3 Å", "on_the_relaxed_bare_face": "each element's outermost atom lies at a depth of 0.0 Å for C and 0.2 Å for Mo", "note": "The lattice lengths are the unstrained crystal's, and the bare levels the strained film's.", "bare_work_function_eV": 4.38}, "fit": "2 cells of Mo₂C(101) on 10 of VN(100), with [010] along [011], in 84.0 Å² and 204 atoms; the film is strained by +3.1% and −4.1% in the plane and +1.1% along its normal", "values": {"work_of_separation_J_per_m2": 3.0, "shortest_distance_across_A": 1.99, "contact_potential_eV": 0.62}, "standard_errors": {}, "definitions": {"work_of_separation_J_per_m2": "The energy to part the interface into two relaxed slabs, with the film still strained.", "shortest_distance_across_A": "The shortest distance between an atom of the substrate and one of the film.", "contact_potential_eV": "The film's work function less the substrate's, on the bare faces that join."}, "search": ["the learned potential PET-MAD, with D3's dispersion, relaxed 30 placings of 3 pairs of endings, and has a work of separation of 3.45 J/m² for this one", "VN ends, before relaxing and in one cell of its face, in VN, VN at 2.0 Å", "Mo₂C ends, before relaxing and in one cell of its face, in Mo₂C₂, Mo₂ at 0.6 Å, Mo₂C₂ at 1.9 Å, Mo₂ at 2.3 Å"], "other_endings": ["in the same DFT with Mo₂C ending in Mo, Mo₂C₂ at 1.3 Å, Mo₂ at 1.7 Å, Mo₂C₂ at 3.1 Å (the cut goes through a plane of Mo₂C₂, and leaves it partly filled, with Mo), which ranks 0.38 J/m² behind: contact potential +0.33 eV and work of separation 2.67 J/m², with a bare work function of 4.09 eV for Mo₂C and C–V nearest across (its joined cell's furthest atom, of Mo, moved 1.00 Å)", "in the same DFT with Mo₂C ending in MoC₂, Mo₂ at 0.5 Å, Mo₂C₂ at 1.9 Å, Mo₂ at 2.3 Å (the cut goes through a plane of Mo₂C₂, and leaves it partly filled, with MoC₂), which ranks 0.50 J/m² behind: contact potential +0.66 eV and work of separation 2.58 J/m², with a bare work function of 4.42 eV for Mo₂C and C–V nearest across (its joined cell's furthest atom, of V, moved 0.53 Å)"], "bonding": "shortest distance across 1.99 Å (Mo–N, the film's atom first); contacts within 1.17 times their covalent radii and 0.7 Å of both atoms' shortest: Mo–N 9.5 per nm² at 1.99–2.26 Å, C–V 4.8 per nm² at 2.04–2.15 Å, Mo–V 7.1 per nm² at 2.54–2.91 Å", "structure": {"cell_A": [[5.797, 0.0, 0.0], [0.0, 14.494, 0.0], [0.0, 0.0, 38.4]], "symbols": "V N V N V N V N V N V N V N V N V N V N V N V N V N V N V N V N V N V N V N V N V N V N V N V N V N V N V N V N V N V N V N V N V N V N V N V N V N V N V N V N V N V N V N V N V N V N V N V N V N V N V N V N V N V N V N V N V N V N V N V N Mo Mo C C Mo Mo Mo Mo C C Mo Mo Mo Mo C C Mo Mo Mo Mo C C Mo Mo Mo Mo C C Mo Mo Mo Mo C C Mo Mo Mo Mo C C Mo Mo Mo Mo C C Mo Mo Mo Mo C C Mo Mo Mo Mo C C Mo Mo Mo Mo C C Mo Mo Mo Mo C C Mo Mo Mo Mo C C Mo Mo Mo Mo C C Mo Mo", "substrate_atoms": 120, "positions_from_the_learned_potential_A": [[1.45, 1.45, 7.83], [0.0, 2.9, 7.59], [0.0, 14.49, 9.64], [1.45, 1.45, 9.75], [1.45, 1.45, 11.78], [0.0, 0.0, 11.78], [5.64, 0.04, 13.75], [1.48, 1.46, 13.79], [1.49, 1.47, 15.85], [0.04, 14.48, 15.74], [0.01, 0.17, 17.67], [1.44, 1.44, 17.98], [1.45, 4.35, 7.83], [0.0, 5.8, 7.59], [0.0, 2.9, 9.64], [1.45, 4.35, 9.75], [1.45, 4.35, 11.78], [-0.0, 2.9, 11.78], [0.19, 2.99, 13.7], [1.39, 4.48, 13.88], [1.4, 4.4, 15.96], [0.02, 2.88, 15.77], [0.04, 2.79, 17.78], [1.45, 4.19, 18.0], [1.45, 7.25, 7.83], [0.0, 8.7, 7.59], [0.0, 5.79, 9.64], [1.45, 7.24, 9.75], [1.45, 7.25, 11.78], [-0.0, 5.8, 11.78], [0.01, 6.04, 13.72], [1.49, 7.3, 13.88], [1.51, 7.19, 16.09], [5.79, 5.88, 15.85], [0.02, 5.59, 17.84], [1.44, 7.25, 17.96], [1.45, 10.15, 7.83], [0.0, 11.6, 7.59], [0.0, 8.69, 9.64], [1.45, 10.14, 9.75], [1.45, 10.15, 11.78], [-0.0, 8.7, 11.78], [5.72, 8.67, 13.95], [1.44, 10.07, 13.91], [1.44, 10.25, 16.16], [0.03, 8.72, 16.05], [5.65, 8.75, 18.36], [1.45, 10.15, 18.16], [1.45, 13.05, 7.83], [0.0, 0.0, 7.59], [0.0, 11.59, 9.64], [1.45, 13.04, 9.75], [1.45, 13.04, 11.78], [-0.0, 11.6, 11.78], [0.17, 11.58, 13.78], [1.46, 13.14, 13.75], [1.44, 12.87, 15.67], [5.76, 11.58, 15.91], [0.03, 11.75, 18.01], [1.45, 13.15, 17.72], [4.35, 1.45, 7.83], [2.9, 2.9, 7.59], [2.9, 14.49, 9.64], [4.35, 1.45, 9.75], [4.35, 1.45, 11.78], [2.9, -0.0, 11.78], [3.08, 0.03, 13.75], [4.36, 1.61, 13.7], [4.32, 1.32, 15.6], [2.86, 14.45, 15.75], [2.89, 0.19, 17.67], [4.36, 1.47, 17.55], [4.35, 4.35, 7.83], [2.9, 5.8, 7.59], [2.9, 2.9, 9.64], [4.35, 4.35, 9.75], [4.35, 4.35, 11.78], [2.9, 2.9, 11.78], [2.85, 3.1, 13.7], [4.42, 4.4, 13.84], [4.5, 4.36, 15.9], [2.92, 2.94, 15.76], [2.86, 2.74, 17.71], [4.36, 4.17, 17.94], [4.35, 7.25, 7.83], [2.9, 8.7, 7.59], [2.9, 5.79, 9.64], [4.35, 7.24, 9.75], [4.35, 7.25, 11.78], [2.9, 5.8, 11.78], [2.9, 5.7, 13.75], [4.28, 7.25, 13.84], [4.32, 7.42, 15.85], [2.94, 5.79, 15.87], [2.83, 5.64, 17.9], [4.35, 7.13, 17.91], [4.35, 10.15, 7.83], [2.9, 11.6, 7.59], [2.9, 8.69, 9.64], [4.35, 10.14, 9.75], [4.35, 10.15, 11.78], [2.9, 8.7, 11.78], [2.97, 8.74, 13.94], [4.37, 10.21, 13.83], [4.35, 10.02, 15.8], [2.86, 8.74, 16.05], [3.05, 8.76, 18.38], [4.34, 10.31, 18.0], [4.35, 13.05, 7.83], [2.9, 0.0, 7.59], [2.9, 11.59, 9.64], [4.35, 13.04, 9.75], [4.35, 13.04, 11.78], [2.9, 11.6, 11.78], [2.75, 11.56, 13.79], [4.35, 12.95, 13.78], [4.36, 13.11, 15.75], [2.93, 11.59, 15.9], [2.83, 11.72, 18.01], [4.35, 13.2, 17.85], [1.45, 8.36, 30.67], [4.44, 8.15, 30.6], [3.03, 9.7, 30.81], [4.42, 6.1, 30.57], [4.29, 11.29, 30.2], [1.58, 11.03, 30.04], [2.86, 6.15, 29.12], [5.79, 6.2, 28.99], [1.48, 7.7, 28.79], [5.77, 4.09, 28.76], [5.77, 9.19, 28.54], [2.92, 9.26, 28.51], [1.48, 4.25, 27.3], [4.35, 4.24, 27.26], [2.9, 5.77, 27.05], [4.37, 9.37, 27.0], [4.38, 7.24, 26.77], [1.48, 7.28, 26.73], [2.88, 9.51, 25.55], [5.79, 9.53, 25.51], [1.47, 11.04, 25.26], [5.79, 7.41, 25.26], [5.79, 5.29, 25.01], [2.88, 5.32, 24.97], [1.52, 7.56, 23.87], [4.37, 7.56, 23.76], [2.92, 9.09, 23.5], [4.38, 5.43, 23.51], [4.4, 10.57, 23.27], [1.48, 10.61, 23.2], [2.88, 5.59, 22.07], [0.02, 5.56, 22.01], [1.45, 7.12, 21.9], [5.79, 10.73, 21.7], [5.79, 8.62, 21.56], [2.86, 8.64, 21.49], [1.43, 10.76, 20.15], [4.42, 10.74, 20.11], [2.95, 5.26, 20.02], [4.37, 8.72, 20.02], [4.42, 6.72, 19.92], [1.45, 6.77, 19.89], [1.45, 1.12, 30.67], [4.44, 0.91, 30.6], [3.03, 2.45, 30.81], [4.42, 13.34, 30.57], [4.29, 4.05, 30.2], [1.58, 3.79, 30.04], [2.86, 13.4, 29.12], [5.79, 13.45, 28.99], [1.48, 0.46, 28.79], [5.77, 11.34, 28.76], [5.77, 1.95, 28.54], [2.92, 2.01, 28.51], [1.48, 11.5, 27.3], [4.35, 11.49, 27.26], [2.9, 13.02, 27.05], [4.37, 2.13, 27.0], [4.38, 14.49, 26.77], [1.48, 0.03, 26.73], [2.88, 2.27, 25.55], [5.79, 2.29, 25.51], [1.47, 3.79, 25.26], [5.79, 0.16, 25.26], [5.79, 12.54, 25.01], [2.88, 12.57, 24.97], [1.49, 0.29, 23.79], [4.38, 0.33, 23.71], [2.9, 1.83, 23.46], [4.37, 12.69, 23.51], [4.39, 3.31, 23.22], [1.47, 3.36, 23.18], [2.88, 12.84, 22.04], [5.79, 12.82, 22.0], [1.44, 14.36, 21.73], [5.79, 3.48, 21.62], [5.77, 1.36, 21.47], [2.82, 1.41, 21.43], [1.44, 3.86, 20.12], [4.35, 3.55, 20.07], [2.94, 12.21, 20.04], [4.32, 1.42, 20.02], [4.36, 13.86, 19.86], [1.42, 13.6, 19.75]], "relaxed_positions_A": [[1.45, 1.45, 7.83], [0.0, 2.9, 7.59], [0.0, 14.49, 9.64], [1.45, 1.45, 9.75], [1.45, 1.45, 11.78], [0.0, 0.0, 11.78], [5.6, -0.03, 13.73], [1.47, 1.36, 13.78], [1.5, 1.45, 15.82], [-0.0, 14.52, 15.73], [-0.02, 0.15, 17.65], [1.44, 1.41, 17.97], [1.45, 4.35, 7.83], [0.0, 5.8, 7.59], [0.0, 2.9, 9.64], [1.45, 4.35, 9.75], [1.45, 4.35, 11.78], [0.0, 2.9, 11.78], [0.23, 2.94, 13.72], [1.44, 4.5, 13.84], [1.39, 4.34, 15.91], [-0.01, 2.87, 15.76], [0.03, 2.77, 17.72], [1.45, 4.11, 17.99], [1.45, 7.25, 7.83], [0.0, 8.7, 7.59], [0.0, 5.79, 9.64], [1.45, 7.24, 9.75], [1.45, 7.25, 11.78], [0.0, 5.8, 11.78], [-0.13, 5.91, 13.8], [1.42, 7.27, 13.86], [1.5, 7.43, 16.0], [5.85, 5.81, 15.88], [0.06, 5.57, 17.85], [1.44, 7.29, 17.94], [1.45, 10.15, 7.83], [0.0, 11.6, 7.59], [0.0, 8.69, 9.64], [1.45, 10.14, 9.75], [1.45, 10.15, 11.78], [0.0, 8.7, 11.78], [5.67, 8.59, 14.0], [1.35, 10.07, 13.92], [1.49, 10.14, 16.2], [-0.03, 8.71, 16.07], [5.59, 8.68, 18.36], [1.45, 10.07, 18.17], [1.45, 13.05, 7.83], [0.0, 0.0, 7.59], [0.0, 11.59, 9.64], [1.45, 13.04, 9.75], [1.45, 13.04, 11.78], [0.0, 11.6, 11.78], [0.14, 11.55, 13.78], [1.45, 13.09, 13.75], [1.33, 12.97, 15.71], [5.79, 11.49, 15.92], [0.08, 11.69, 17.94], [1.43, 13.2, 17.73], [4.35, 1.45, 7.83], [2.9, 2.9, 7.59], [2.9, 14.49, 9.64], [4.35, 1.45, 9.75], [4.35, 1.45, 11.78], [2.9, 0.0, 11.78], [3.12, -0.03, 13.74], [4.35, 1.57, 13.72], [4.27, 1.43, 15.67], [2.89, 14.42, 15.74], [2.9, 0.16, 17.65], [4.36, 1.44, 17.69], [4.35, 4.35, 7.83], [2.9, 5.8, 7.59], [2.9, 2.9, 9.64], [4.35, 4.35, 9.75], [4.35, 4.35, 11.78], [2.9, 2.9, 11.78], [2.72, 2.96, 13.71], [4.36, 4.32, 13.79], [4.38, 4.39, 15.75], [2.9, 2.94, 15.78], [2.9, 2.69, 17.72], [4.37, 4.18, 17.92], [4.35, 7.25, 7.83], [2.9, 8.7, 7.59], [2.9, 5.79, 9.64], [4.35, 7.24, 9.75], [4.35, 7.25, 11.78], [2.9, 5.8, 11.78], [2.97, 5.81, 13.88], [4.22, 7.32, 13.83], [4.42, 7.13, 15.86], [2.88, 5.78, 15.93], [2.71, 5.64, 17.95], [4.35, 7.07, 17.91], [4.35, 10.15, 7.83], [2.9, 11.6, 7.59], [2.9, 8.69, 9.64], [4.35, 10.14, 9.75], [4.35, 10.15, 11.78], [2.9, 8.7, 11.78], [2.77, 8.81, 13.73], [4.33, 10.15, 13.82], [4.27, 10.05, 15.8], [2.93, 8.69, 16.02], [3.07, 8.69, 18.31], [4.33, 10.31, 18.03], [4.35, 13.05, 7.83], [2.9, 0.0, 7.59], [2.9, 11.59, 9.64], [4.35, 13.04, 9.75], [4.35, 13.04, 11.78], [2.9, 11.6, 11.78], [2.75, 11.51, 13.77], [4.34, 12.88, 13.82], [4.46, 13.0, 15.84], [2.88, 11.6, 15.89], [2.73, 11.71, 17.93], [4.36, 13.15, 17.84], [1.47, 8.28, 30.67], [4.47, 8.07, 30.59], [3.05, 9.62, 30.81], [4.44, 6.02, 30.57], [4.32, 11.21, 30.2], [1.61, 10.96, 30.03], [2.89, 6.07, 29.12], [5.81, 6.12, 28.99], [1.5, 7.63, 28.79], [5.8, 4.01, 28.76], [5.8, 9.12, 28.54], [2.94, 9.18, 28.51], [1.51, 4.17, 27.3], [4.37, 4.16, 27.26], [2.93, 5.69, 27.05], [4.39, 9.29, 27.0], [4.4, 7.16, 26.76], [1.51, 7.2, 26.73], [2.91, 9.44, 25.55], [5.82, 9.45, 25.5], [1.49, 10.96, 25.26], [5.82, 7.33, 25.26], [5.82, 5.22, 25.01], [2.91, 5.24, 24.97], [1.55, 7.49, 23.88], [4.4, 7.49, 23.77], [2.94, 9.02, 23.51], [4.41, 5.36, 23.51], [4.43, 10.5, 23.28], [1.52, 10.54, 23.2], [2.91, 5.54, 22.07], [0.03, 5.51, 21.99], [1.48, 7.05, 21.91], [5.81, 10.67, 21.69], [5.81, 8.55, 21.59], [2.89, 8.59, 21.48], [1.45, 10.64, 20.12], [4.4, 10.7, 20.14], [2.97, 5.21, 20.03], [4.39, 8.67, 20.01], [4.45, 6.66, 19.94], [1.45, 6.75, 19.86], [1.47, 1.04, 30.67], [4.47, 0.83, 30.59], [3.05, 2.37, 30.81], [4.44, 13.27, 30.57], [4.32, 3.97, 30.2], [1.61, 3.71, 30.03], [2.89, 13.32, 29.12], [5.81, 13.37, 28.99], [1.5, 0.38, 28.79], [5.8, 11.26, 28.76], [5.8, 1.87, 28.54], [2.94, 1.93, 28.51], [1.51, 11.42, 27.3], [4.37, 11.41, 27.26], [2.93, 12.94, 27.05], [4.39, 2.05, 27.0], [4.4, 14.41, 26.76], [1.51, -0.04, 26.73], [2.91, 2.19, 25.55], [5.82, 2.21, 25.5], [1.49, 3.71, 25.26], [5.82, 0.09, 25.26], [5.82, 12.46, 25.01], [2.91, 12.49, 24.97], [1.53, 0.2, 23.79], [4.4, 0.27, 23.73], [2.92, 1.76, 23.45], [4.39, 12.63, 23.51], [4.43, 3.23, 23.23], [1.51, 3.31, 23.17], [2.93, 12.76, 22.03], [5.82, 12.75, 22.0], [1.48, 14.28, 21.74], [5.83, 3.42, 21.61], [5.79, 1.31, 21.52], [2.84, 1.34, 21.41], [1.47, 3.84, 20.08], [4.39, 3.52, 20.08], [2.92, 12.13, 20.02], [4.39, 1.35, 20.12], [4.4, 13.78, 19.83], [1.42, 13.51, 19.76]], "largest_force_eV_per_A": 0.078}, "run_times": ["structure search with the learned potential PET-MAD and D3 (204 atoms): 365 s on 16 vCPUs (AMD EPYC).", "r²SCAN+rVV10 relaxation of a slab in our DFT code, 8 runs (84 to 204 atoms): 143 to 3,607 s each on 16 vCPUs (Intel Xeon).", "r²SCAN+rVV10 single point of a slab in our DFT code, 7 runs (84 to 204 atoms): 73 to 532 s each on 16 vCPUs (Intel Xeon)."]}